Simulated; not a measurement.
{"formula": "Hf4AlGe7", "space_group": "I-4m2", "property": "optical response and colour of a metal", "method": {"name": "r²SCAN", "program": "dft", "known_error": "In our tests on 21 metals, its reflectance near 633 nm missed the measured one by 4 percentage points in the median, but by 19 to 28 in copper, TiN and AuAl₂, and in an earlier test by 38 in VN."}, "notes": ["The spectrum is that of independent particles, without local fields or spin–orbit coupling. The free electrons' damping isn't calculated, but taken as 0.1 eV. The transitions between bands are smeared by 0.1 eV, and their lifetimes, which would smooth peaks and dips, are left out.", "A reflectance is a flat surface's at normal incidence, and the colour is that of its mirror reflection in daylight. They and ε are means over polarisations. The film is free-standing and has that mean ε, and the sunlight is AM1.5G. The sphere is far smaller than the wavelength, and a value for a range is a mean over photon energy.", "The lowest plasmon is taken as the first energy at which ε₁ rises through zero with an ε₂ under 2, or under 5 if that zero is sharp. The strongest peak of energy loss can lie far higher. Over 8 eV ε₁ often grazes zero, so the plasmon can be many eV wide, and another zero could have counted. Its energy hasn't been tested against measurement."], "values": {"unscreened_plasma_energy_of_free_electrons_eV": 2.81, "least_unscreened_plasma_energy_over_polarisations_eV": 1.86, "polarisation_of_plasmon_and_onset": "across c", "lowest_plasmon_eV": 18.28, "interband_onset_eV": null, "reflectance_percent": {"450 nm": 54, "550 nm": 57, "633 nm": 58, "650 nm": 59}, "permittivity_at_633_nm": {"ε1": 7.1, "ε2": 30}, "interband_ε2": {"0.5 eV": 45, "0.75 eV": 37, "1 eV": 39, "1.25 eV": 35, "1.5 eV": 31, "2 eV": 29, "3 eV": 23, "5 eV": 14}, "colour_CIELAB": {"L*": 80, "a*": 0, "b*": 2, "C*": 2}, "sunlight_absorbed_by_an_opaque_piece_percent": 42, "daylight_through_a_10_nm_film_percent": 15, "width_of_hyperbolic_range_eV": 0.0, "absorption_of_a_small_sphere_in_water_um2_per_um3": {"400 to 700 nm": 9.7, "700 to 1350 nm": 3.2}, "mean_interband_ε2_from_800_to_2500_nm": 37}, "structure": {"cell": {"a": 3.774, "c": 29.748}, "sites": [["Hf", "4e", 0, 0, 0.1777], ["Hf", "4f", 0, 0.5, 0.0742], ["Al", "2a", 0, 0, 0], ["Ge", "2b", 0, 0, 0.5], ["Ge", "2c", 0, 0.5, 0.25], ["Ge", "2d", 0, 0.5, 0.75], ["Ge", "4e", 0, 0, 0.3464], ["Ge", "4f", 0, 0.5, 0.5917]], "relaxed_in": "r²SCAN", "starting_structure": "a guess, made by putting other elements into another crystal's structure, and relaxing or resizing it with learned potentials"}, "ground_state": {"method": "r²SCAN", "program": "dft", "energy_above_hull_meV_per_atom": 0, "magnetic_order": "none"}, "notes_on_the_results": {"notes": ["The free electrons' plasma energy is 2.81 eV (3.2 across c and 1.9 along c). The plasmon is given for light polarised across c, where the crystal conducts best. That polarisation's ε₁ first rises through zero at 0.60 eV, but with an ε₂ of 49 that is too damped to count as a plasmon. The lowest zero that is sharp, or has little loss, is the plasmon at 18.28 eV.", "For light polarised across c, the ε₂ of the transitions between bands is already over 1 at 0.3 eV, the lowest energy that is looked at, so no onset is given. A clear window, in which it stays under 1 just above the plasmon, is looked for only where the plasmon lies under 5 eV.", "The absorption of a small sphere of it in water has no strong, clear peak between 0.5 and 5 eV, but rises to 39 μm² per μm³ by 5 eV. The sphere's plasmon needs ε₁ near −3.5 and a small ε₂.", "From 2.81 eV to 3.41 eV, ε₁ is negative for one polarisation and positive for another, and that is the widest of several such stretches. But to count as hyperbolic it has to be larger in size than ε₂ in both, and no such range is 0.05 eV wide. Within that stretch it comes nearest at 2.97 eV, where ε is 3.7 + 21i across c and −4.8 + 28i along c."]}, "run_times": {"this_property": ["r²SCAN single point with independent-particle optics (12 atoms, 256 k-points, 128-point k-mesh for the optics, 186 bands, k·p interpolation between the k-points): 2.0 min on 4 vCPUs (AMD EPYC)."]}}